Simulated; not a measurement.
{"formula": "LaAl3AmO7", "space_group": "P2_1", "property": "band gap", "method": {"name": "HSE06, without phonons or spin–orbit coupling", "program": "our DFT code", "known_error": "We have no test on such magnets, and in our tests on four magnetic dioxides of actinides HSE06 missed the measured gap by 0.3 eV on average."}, "notes": ["The least direct gap is taken within one spin.", "With americium this gap may depend on the code: in our one test, of its diiodide, VASP's was 0.4 eV narrower than our DFT code's.", "Spin–orbit coupling, which is left out, splits the 5f bands of americium, and may change this gap markedly.", "HSE06 with spin–orbit coupling isn't set up here for magnets.", "Coordinates of k are in the reciprocal axes of the conventional cell.", "The remaining notes are on the crystal's structure and ground state.", "Nearly all the compounds of Am from which the hull is built are copies of like elements' compounds, so a missing competing phase is likelier than usual.", "A partly filled 5f shell has several states in r²SCAN, and a calculation can end in one that is up to 0.1 eV per atom above the lowest, with another gap and another ranking of the magnetic orders. In our tests against measurement, r²SCAN bound trivalent americium too weakly, by about 0.8 eV for each Am atom, and tetravalent by 0.4. So it can make americium divalent where it really isn't.", "The ground state's moments on americium are the spins alone, without the orbital moments that spin–orbit coupling brings. In trivalent americium, the usual kind, the orbital moment cancels the spin, so americium may really have no moment.", "r²SCAN puts the filled 5f levels of americium too high and the empty ones too low, so the real gap may be much wider than r²SCAN's, as it was by 1.5 to 2 eV in our tests of three dioxides.", "r²SCAN can choose the wrong magnetic order, or give one to a crystal that really has none."], "caution": "The crystal's structure or ground state is in some doubt; see the notes after the results.", "values": {"band_gap_eV": 1.22, "gap_type": "indirect, but nearly direct", "valence_top_at": "zone-boundary point k = (0.5, 0, 0)", "conduction_bottom_at": "Γ", "least_direct_gap_eV": 1.25, "least_direct_gap_at": "Γ", "band_gap_with_spin_orbit_eV": null}, "structure": {"cell": {"a": 5.245, "b": 7.887, "c": 7.895, "beta": 90.01}, "sites": [["La", "2a", 0.0075, 0, 0.0936], ["Al", "2a", 0.4619, 0.8037, 0.8952], ["Al", "2a", 0.4652, 0.5167, 0.6084], ["Al", "2a", 0.499, 0.1603, 0.754], ["Am", "2a", 0.0112, 0.3237, 0.4149], ["O", "2a", 0.2045, 0.0168, 0.3782], ["O", "2a", 0.2072, 0.3011, 0.0963], ["O", "2a", 0.3011, 0.7421, 0.0842], ["O", "2a", 0.3107, 0.3281, 0.6763], ["O", "2a", 0.3145, 0.9995, 0.8499], ["O", "2a", 0.3278, 0.5682, 0.412], ["O", "2a", 0.3306, 0.6621, 0.7503]], "relaxed_in": "r²SCAN", "starting_structure": "a guess, made by putting other elements into another crystal's structure, with its cell estimated from like compounds, by learned potentials and a fit to DFT's volumes"}, "ground_state": {"method": "r²SCAN", "program": "our DFT code", "energy_above_hull_meV_per_atom": 7, "band_gap_eV": 0.19, "band_gap_with_spin_orbit_eV": 0.0, "magnetic_order": "ferromagnetic", "kind_of_order_is_decided_in_this_method": false}, "notes_on_the_results": {"notes": ["Both edges belong to the majority spin.", "The remaining notes are on the crystal's structure and ground state.", "The magnetic order is undecided, since the lowest states are too close to rank with confidence.", "The gap depends on the order: in r²SCAN and on the same k-points, another state, with opposed spins and no net moment, has a gap that is 0.07 eV wider."]}, "run_times": {"this_property": ["Our DFT code, HSE06 single point with band energies (24 atoms, 24 k-points, bands at 4 k-points, spin-polarised): 4.2 min on 16 vCPUs (Intel Xeon).", "Our DFT code, PBEsol+U single point (24 atoms, 12 k-points, spin-polarised): 36 s on 4 vCPUs (Intel Xeon).", "Our DFT code, HSE06 single point (24 atoms, 24 k-points, spin-polarised): 4.5 min on 16 vCPUs (Intel Xeon).", "Together these used 2.4 vCPU-hours."]}}